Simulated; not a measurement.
{"formula": "BaAu2GeS4", "space_group": "I222", "property": "spin–orbit splittings at the band edges", "method": {"name": "r²SCAN with spin–orbit coupling", "program": "dft", "known_error": "In our tests on 11 semiconductors with no atom heavier than tellurium, r²SCAN's split-off energies were typically 5% under the measured ones (in Carrier and Wei, arXiv:cond-mat/0403409), while its gaps are usually too narrow, and its spin splittings have had only one test against measurement (Sakano et al., arXiv:1205.3005)."}, "notes": ["The bands, and so the gap, were made self-consistent with spin–orbit coupling, with no atom moved.", "Coordinates of k are in the reciprocal axes of the conventional cell."], "caution": "The crystal's structure or ground state is in some doubt; see the notes after the results.", "values": {"r²SCAN_gap_without_the_coupling_eV": 1.06, "r²SCAN_gap_with_the_coupling_eV": 1.01, "valence_top_at": "near k = (0.05, 0, 1)", "conduction_bottom_at": "near k = (0.02, 0, 0)", "valence_spin_splitting_meV": 21, "valence_spin_splitting_coefficient_α_eV_Å": 0.26, "conduction_spin_splitting_meV": 9, "conduction_spin_splitting_coefficient_α_eV_Å": 0.26}, "structure": {"cell": {"a": 6.365, "b": 7.697, "c": 8.048}, "sites": [["Ba", "2a", 0, 0, 0], ["Au", "4j", 0, 0.5, 0.1805], ["Ge", "2c", 0, 0, 0.5], ["S", "8k", 0.1976, 0.1696, 0.6636]], "relaxed_in": "r²SCAN+rVV10", "starting_structure": "a calculated one, made by putting other elements into a structure from the Materials Project or the Crystallography Open Database and relaxing it with the learned potential PET-OMat"}, "ground_state": {"method": "r²SCAN+rVV10", "program": "dft", "energy_above_hull_meV_per_atom": 16, "magnetic_order": "none"}, "notes_on_the_results": {"notes": ["Without the coupling, neither edge is a threefold level that lies clear of the other bands, so no split-off energy is given.", "Spins at the valence edge: the band's two branches lie 21 meV apart. The edge lies 0.049 Å⁻¹ from the zone-boundary point k = (0, 0, 1), where time reversal makes them meet, and 5.8 meV higher than the band there. Near that point they part by 2αk, with a linear coefficient α of 0.26 eV Å across [1 0 0] and 0.22 along it. The spins point towards the point or away from it, in a radial pattern, one way where k lies along [0 1 0] and the other way where it lies across that. Their component along any one axis makes up at most 37% of their squared length, with each direction of k weighted by its splitting squared. Rashba's pattern makes up 0% of the spins' squared length, with the same weights.", "Spins at the conduction edge: the band's two branches lie 8.6 meV apart. The edge lies 0.016 Å⁻¹ from Γ, where time reversal makes them meet, and under 1 meV lower than the band there. Near Γ they part by 2αk, with a linear coefficient α of 0.26 eV Å along [1 0 0], 0.16 along [0 1 0], and 0.07 at right angles to both. The spins point towards the point or away from it, in a radial pattern, one way where k lies along [1 0 0] and the other way where it lies across that. Their component along any one axis makes up at most 71% of their squared length, with each direction of k weighted by its splitting squared. Rashba's pattern makes up 0% of the spins' squared length, with the same weights.", "The remaining notes are on the crystal's structure and ground state.", "The crystal lies 16 meV per atom above another structure of this formula, one built by analogy with a form of BaAu₂SnS₄, in space group C222_1.", "At its size, the gap in r²SCAN+rVV10 is typically 20 to 40% too narrow, by our tests, and can be under half the real one."]}, "run_times": {"this_property": ["r²SCAN single point, 2 runs (8 atoms): 6 s (45 k-points) and 12 s (192 k-points) on 4 vCPUs (AMD EPYC).", "r²SCAN single point with band energies, 2 runs (8 atoms, 45 k-points): 9 s (bands at 8 k-points) and 15 s (bands at 75 k-points) on 4 vCPUs (AMD EPYC).", "r²SCAN+SOC single point with band energies (8 atoms, 45 k-points, with a search for the band edges over many further k-points): 25 s on 16 vCPUs (AMD EPYC).", "Together these used 9.5 vCPU-minutes."]}}